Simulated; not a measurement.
{"material": "amorphous SiO₂/largely crystalline HfO₂ with an oxide layer of C, at 10.9×10¹⁴ cations/cm²", "family": "thinner and thicker dipole layers between amorphous silica and largely crystalline hafnia", "design": {"dopant": "C", "codopant": null, "share": 50, "cations": 12}, "added_cations_1e14_per_cm2": {"C": 10.88}, "method": "Learned potentials made this structure. NEP89 quenched the two films, and PET-MAD relaxed them, and then, with every mass set to 25 u, melted the middle of the stack at 5000 K, held it at 3200 K for 4.5 ps, cooled it to 1400 K in 9 ps and then to 100 K, and relaxed it. r²SCAN at 500 eV (PAW, Γ point, dipole correction) then relaxed it for up to 12 steps, towards 0.12 eV/Å. Atoms tagged 0 stayed where the potentials put them, and those tagged 2 moved as one body. The undoped stacks' and crystalline oxides' values were calculated beforehand in the DFT code, with the same PAW files. A threshold shift is the vacuum step of a blank, which is the same stack with a layer of HfO₂, less this stack's. In trials with C alone, at eight cations a cell, no chain of bonds joined the silica to the hafnia in 12 of 16 cells. The shift of such a cell is that of two separate faces with the oxide between them, and not of a bonded gate stack. About half of the carbon was free CO₂. The blank's layer has as many cations as this one. What HSE06 adds to the blank is taken from a blank with eight. No cell was tested for whether bonds still join the silica to the hafnia.", "check_against_measurements": "At this dose the method failed its check. With La, Al and Y, mean shifts from the blank were 0.37 V off, where predicting no shift gives 0.29, though the three came out in the measured order. From the stack with no layer, which wasn't the check's zero, they were 0.20 V off. The measured values were interpolated or scaled from other doses, and the other elements and quantities are unchecked at this one. No measured shift was compared for C.", "limits": "There is no silicon channel, gate metal or fixed charge, and the layer was put at the interface by hand. The potentials have no explicit long-range electrostatics. PET-MAD's energies favour large dipoles more than r²SCAN's do, so it probably exaggerates differences between layers. The slab's free faces can set its gap. The melt's height is fixed by an assumed volume for each oxide, which the added thickness mostly repeats.", "note": "This is one small glass. Its step scatters from glass to glass by 0.6 to 1.2 V, depending on the layer, so only the mean of many is a prediction. A state's shares are as the DFT code divides it among the atoms, and another division would give other shares.", "zero_of_the_shifts": "The blank only adds HfO₂ to HfO₂, which should shift nothing, yet its vacuum step lies 0.41 ± 0.05 V from that of the stack with no layer, for an unknown cause. So the zero of these shifts is unsure by about that much, and those from the blank were mostly more negative than the measured ones.", "r2SCAN": {"vacuum_step_hafnia_less_silica_eV": 1.117, "slab_gap_eV": 2.126, "highest_filled_state_shares": {"O": 0.95, "Si": 0.0, "Hf": 0.05, "C": 0.0}, "lowest_empty_state_shares": {"O": 0.89, "Si": 0.11, "Hf": 0.0, "C": 0.0}, "threshold_shift_V": -2.789, "largest_force_left_eV_per_angstrom": 1.349, "dopants": {"C": {"effective_coordination_number": 1.92, "oxygen_bond_angstrom": 1.159, "share_of_its_oxygens_on_Si": 0.0, "share_of_its_oxygens_on_Hf": 0.09}}, "Si_O_Si_bridges": 47, "oxygens_on_one_Si": 2, "O_O_bonds": 1}, "structure_from_the_learned_potentials": {"cell_angstrom": [10.5, 10.5, 32.0], "elements": "O O O O O Si Si O Si Si Si Si O O O O O O Si O O O Si O Si Si O Si Si O O O O O O Si O O O O Si O O O O Si Si Si O O O Si Si Si O O O O O O O Si O O O Si O O Si Si O O Hf O O O Hf Hf O O O O Hf O O Hf O O Hf O Hf O O O Hf O O O O O Hf Hf O O O O O O O Hf O O O O O O O Hf Hf Hf Hf O O O O O Hf O O Hf Hf O O Hf Hf O O Hf Hf O Hf Hf O O C O C C C O C O O O C O O O O C O O O C O O O C O O O O O O O C O C C O", "tags": "000111011101001011000011101100111010001100010100101011000010011110001111122112112121112111222211122221122222211211121122211122222212112112111221111111111111111111111111111111111111", "positions_angstrom": [[0.65, 7.372, 8.522], [7.923, 1.244, 8.75], [8.606, 9.774, 5.737], [2.186, 2.978, 13.126], [2.813, 9.758, 10.8], [7.511, 7.2, 9.878], [7.054, 9.508, 6.18], [7.176, 6.138, 11.069], [8.239, 2.8, 9.12], [5.731, 5.544, 11.528], [3.577, 5.791, 7.112], [3.196, 9.79, 12.379], [9.646, 9.429, 8.045], [1.666, 3.479, 5.185], [7.012, 9.347, 11.236], [0.365, 2.667, 7.284], [0.26, 4.365, 12.009], [2.874, 6.86, 10.859], [6.63, 6.561, 6.915], [2.725, 1.775, 6.807], [2.504, 6.864, 6.513], [7.392, 6.573, 8.36], [1.454, 1.616, 12.62], [1.547, 1.452, 11.014], [6.911, 3.005, 11.693], [6.426, 0.661, 8.488], [5.53, 0.522, 9.828], [9.762, 3.102, 11.762], [10.016, 9.482, 6.477], [9.395, 3.806, 5.413], [8.313, 3.41, 12.384], [9.543, 2.866, 10.132], [4.738, 10.265, 12.364], [0.58, 0.2, 6.294], [6.626, 1.439, 12.02], [1.262, 1.297, 7.297], [8.175, 3.65, 7.726], [7.003, 2.709, 5.486], [7.0, 3.254, 10.083], [4.91, 5.389, 10.138], [0.353, 3.848, 6.137], [1.536, 0.612, 8.725], [5.041, 6.431, 7.204], [10.339, 1.872, 12.713], [3.737, 4.37, 6.367], [3.282, 6.866, 12.441], [5.783, 1.675, 5.796], [3.136, 2.977, 5.802], [10.494, 7.99, 12.889], [4.432, 2.27, 5.068], [2.2, 0.3, 13.222], [7.929, 3.869, 6.139], [3.298, 5.496, 10.071], [1.54, 0.056, 10.202], [6.676, 9.743, 7.753], [6.801, 7.912, 6.01], [5.627, 1.62, 7.43], [6.175, 0.134, 5.354], [4.868, 6.485, 12.537], [0.434, 5.36, 6.754], [0.163, 8.031, 6.06], [10.18, 8.474, 9.244], [0.34, 9.475, 10.329], [5.842, 4.083, 12.241], [3.039, 8.329, 13.066], [0.928, 6.899, 6.966], [2.892, 5.455, 8.544], [7.207, 5.324, 6.028], [5.936, 0.129, 11.346], [1.858, 4.366, 12.329], [2.631, 4.281, 10.902], [2.372, 5.689, 13.134], [1.555, 5.153, 22.758], [1.556, 0.158, 24.919], [10.3, 8.264, 26.929], [6.812, 4.042, 23.049], [6.797, 7.828, 21.629], [3.303, 1.575, 25.402], [3.295, 6.558, 23.261], [1.556, 3.736, 21.231], [6.804, 0.205, 26.873], [3.304, 1.327, 23.239], [10.301, 6.823, 25.405], [5.064, 3.72, 21.247], [3.302, 9.286, 23.063], [8.556, 5.163, 22.754], [5.052, 7.938, 25.115], [5.039, 6.531, 21.321], [1.558, 10.415, 22.762], [8.547, 3.735, 21.231], [5.052, 9.411, 26.504], [8.563, 5.41, 24.919], [3.302, 0.206, 26.875], [8.549, 7.936, 25.117], [6.812, 2.577, 21.633], [3.302, 4.031, 23.032], [10.302, 6.574, 23.247], [6.798, 8.264, 26.932], [5.052, 2.689, 25.112], [6.804, 5.454, 26.874], [5.052, 4.161, 26.502], [3.305, 2.575, 21.607], [8.558, 8.982, 21.249], [10.305, 5.455, 26.879], [3.302, 5.456, 26.877], [3.303, 8.266, 26.929], [8.563, 0.158, 24.919], [1.555, 5.408, 24.92], [10.304, 0.204, 26.877], [10.305, 7.836, 21.644], [10.319, 1.318, 23.248], [8.553, 2.687, 25.117], [6.813, 6.571, 23.245], [10.308, 9.292, 23.058], [10.412, 7.637, 19.149], [1.552, 7.936, 25.118], [6.805, 9.293, 23.047], [3.31, 7.814, 21.656], [3.301, 6.826, 25.404], [6.8, 6.825, 25.405], [1.553, 9.411, 26.504], [1.77, 7.776, 16.31], [2.598, 10.147, 18.374], [8.56, 1.277, 21.316], [5.057, 0.162, 24.918], [10.304, 3.014, 26.926], [8.553, 9.41, 26.504], [6.801, 3.015, 26.928], [1.555, 2.686, 25.115], [1.555, 4.16, 26.504], [8.558, 10.403, 22.768], [3.305, 3.014, 26.928], [8.559, 6.529, 21.282], [5.056, 5.145, 22.763], [6.802, 1.577, 25.403], [0.352, 5.636, 18.067], [4.314, 4.445, 16.073], [8.556, 4.16, 26.503], [5.052, 10.409, 22.768], [6.799, 1.324, 23.247], [10.306, 2.571, 21.629], [10.304, 1.573, 25.402], [5.054, 5.411, 24.918], [1.559, 8.988, 21.254], [6.156, 1.178, 18.792], [8.224, 4.508, 15.596], [6.93, 0.692, 15.145], [9.436, 10.138, 17.147], [2.918, 9.124, 18.785], [1.555, 6.531, 21.299], [9.198, 5.053, 15.285], [8.368, 10.02, 17.595], [5.548, 5.332, 17.824], [0.003, 10.25, 16.717], [9.428, 7.927, 13.335], [5.048, 8.985, 21.263], [3.346, 2.582, 19.001], [10.07, 2.58, 18.012], [9.029, 7.682, 10.046], [10.192, 2.558, 19.124], [8.366, 7.866, 13.801], [6.714, 7.767, 19.197], [10.179, 5.599, 14.989], [2.886, 7.649, 16.022], [2.405, 2.217, 16.914], [7.984, 6.917, 17.458], [6.757, 2.102, 19.182], [4.944, 4.898, 16.933], [5.046, 1.266, 21.287], [3.248, 8.071, 19.168], [10.303, 4.044, 23.035], [4.014, 7.525, 15.788], [6.468, 8.488, 10.138], [7.967, 1.196, 15.012], [1.564, 1.276, 21.285], [7.347, 7.333, 18.323], [5.898, 0.186, 15.305], [2.867, 2.391, 17.953], [0.144, 6.628, 18.608], [5.564, 0.285, 18.377]]}, "structure_after_r2SCAN": {"cell_angstrom": [10.5, 10.5, 32.0], "elements": "O O O O O Si Si O Si Si Si Si O O O O O O Si O O O Si O Si Si O Si Si O O O O O O Si O O O O Si O O O O Si Si Si O O O Si Si Si O O O O O O O Si O O O Si O O Si Si O O Hf O O O Hf Hf O O O O Hf O O Hf O O Hf O Hf O O O Hf O O O O O Hf Hf O O O O O O O Hf O O O O O O O Hf Hf Hf Hf O O O O O Hf O O Hf Hf O O Hf Hf O O Hf Hf O Hf Hf O O C O C C C O C O O O C O O O O C O O O C O O O C O O O O O O O C O C C O", "tags": "000111011101001011000011101100111010001100010100101011000010011110001111122112112121112111222211122221122222211211121122211122222212112112111221111111111111111111111111111111111111", "positions_angstrom": [[0.65, 7.372, 8.522], [7.923, 1.244, 8.75], [8.606, 9.774, 5.737], [2.217, 2.956, 13.121], [2.839, 9.733, 10.797], [7.529, 7.197, 9.876], [7.054, 9.508, 6.18], [7.199, 6.13, 11.062], [8.249, 2.798, 9.119], [5.758, 5.531, 11.52], [3.577, 5.791, 7.112], [3.222, 9.762, 12.38], [9.646, 9.429, 8.045], [1.666, 3.479, 5.185], [7.048, 9.361, 11.21], [0.365, 2.667, 7.284], [0.302, 4.335, 11.973], [2.898, 6.834, 10.857], [6.63, 6.561, 6.915], [2.725, 1.775, 6.807], [2.504, 6.864, 6.513], [7.392, 6.573, 8.36], [1.488, 1.593, 12.623], [1.601, 1.436, 11.015], [6.941, 2.998, 11.697], [6.426, 0.661, 8.488], [5.531, 0.521, 9.827], [9.797, 3.079, 11.75], [10.016, 9.482, 6.477], [9.395, 3.806, 5.413], [8.349, 3.389, 12.379], [9.557, 2.85, 10.12], [4.766, 10.237, 12.355], [0.58, 0.2, 6.294], [6.646, 1.434, 12.014], [1.262, 1.297, 7.297], [8.175, 3.65, 7.726], [7.003, 2.709, 5.486], [7.019, 3.254, 10.087], [4.938, 5.374, 10.127], [0.353, 3.848, 6.137], [1.536, 0.612, 8.725], [5.041, 6.431, 7.204], [10.374, 1.848, 12.688], [3.737, 4.37, 6.367], [3.306, 6.842, 12.441], [5.783, 1.675, 5.796], [3.136, 2.977, 5.802], [10.455, 7.835, 13.139], [4.432, 2.27, 5.068], [2.229, 0.273, 13.211], [7.929, 3.869, 6.139], [3.325, 5.476, 10.066], [1.573, 0.045, 10.2], [6.676, 9.743, 7.753], [6.801, 7.912, 6.01], [5.627, 1.62, 7.43], [6.175, 0.134, 5.354], [4.894, 6.472, 12.522], [0.434, 5.36, 6.754], [0.163, 8.031, 6.06], [10.191, 8.481, 9.246], [0.368, 9.468, 10.333], [5.88, 4.08, 12.244], [3.074, 8.303, 13.064], [0.928, 6.899, 6.966], [2.892, 5.455, 8.544], [7.207, 5.324, 6.028], [5.952, 0.13, 11.342], [1.891, 4.336, 12.321], [2.68, 4.256, 10.901], [2.394, 5.663, 13.123], [1.186, 4.798, 22.524], [1.189, -0.207, 24.676], [9.933, 7.898, 26.686], [6.447, 3.676, 22.807], [6.435, 7.475, 21.394], [2.936, 1.21, 25.159], [2.932, 6.195, 23.004], [1.186, 3.387, 20.993], [6.438, -0.16, 26.63], [2.936, 0.951, 22.994], [9.934, 6.458, 25.162], [4.695, 3.37, 21.0], [2.934, 8.919, 22.816], [8.189, 4.808, 22.511], [4.685, 7.573, 24.872], [4.677, 6.175, 21.062], [1.19, 10.056, 22.526], [8.175, 3.384, 20.975], [4.686, 9.046, 26.261], [8.197, 5.044, 24.676], [2.936, -0.16, 26.632], [8.182, 7.57, 24.874], [6.441, 2.225, 21.406], [2.936, 3.674, 22.802], [9.938, 6.208, 22.991], [6.432, 7.899, 26.688], [4.685, 2.324, 24.869], [6.437, 5.089, 26.631], [4.686, 3.796, 26.259], [2.935, 2.223, 21.405], [8.198, 8.634, 20.992], [9.938, 5.089, 26.636], [2.936, 5.091, 26.634], [2.936, 7.9, 26.686], [8.197, -0.207, 24.676], [1.188, 5.043, 24.677], [9.938, -0.162, 26.634], [9.936, 7.484, 21.408], [9.944, 0.946, 22.999], [8.186, 2.321, 24.874], [6.449, 6.203, 22.986], [9.944, 8.926, 22.813], [10.17, 7.103, 18.885], [1.185, 7.571, 24.875], [6.445, 8.924, 22.803], [2.951, 7.458, 21.418], [2.934, 6.46, 25.161], [6.433, 6.46, 25.162], [1.186, 9.046, 26.261], [1.549, 6.886, 16.178], [1.893, 9.838, 18.284], [8.187, 0.923, 21.059], [4.69, -0.203, 24.676], [9.938, 2.649, 26.683], [8.186, 9.044, 26.261], [6.434, 2.65, 26.685], [1.188, 2.321, 24.872], [1.188, 3.795, 26.261], [8.192, 10.047, 22.526], [2.938, 2.649, 26.685], [8.203, 6.172, 21.024], [4.69, 4.794, 22.522], [6.435, 1.211, 25.16], [0.338, 4.938, 18.329], [4.628, 3.167, 16.649], [8.189, 3.795, 26.26], [4.686, 10.044, 22.532], [6.432, 0.952, 22.993], [9.945, 2.22, 21.405], [9.937, 1.208, 25.159], [4.687, 5.046, 24.675], [1.191, 8.644, 20.991], [5.617, 0.654, 18.658], [7.458, 3.867, 15.416], [6.918, 0.581, 15.074], [9.245, 9.501, 16.756], [2.332, 8.831, 18.626], [1.197, 6.171, 21.044], [8.511, 4.301, 15.184], [8.232, 9.533, 17.322], [5.836, 4.549, 18.063], [-0.249, 9.47, 16.184], [9.432, 7.888, 13.681], [4.687, 8.634, 21.011], [2.943, 2.192, 18.92], [9.124, 2.039, 17.89], [9.041, 7.689, 10.042], [9.557, 2.097, 18.939], [8.405, 7.946, 14.223], [6.426, 7.39, 18.905], [9.562, 4.74, 14.952], [2.658, 6.6, 15.988], [1.646, 2.112, 16.995], [7.843, 6.486, 17.307], [6.277, 1.59, 18.913], [5.236, 3.86, 17.357], [4.673, 0.906, 21.045], [2.812, 7.797, 18.887], [9.93, 3.684, 22.799], [3.77, 6.322, 15.803], [6.478, 8.482, 10.149], [8.024, 0.86, 14.84], [1.189, 0.927, 21.048], [7.146, 6.926, 18.118], [5.818, 0.292, 15.308], [2.28, 2.149, 17.96], [0.024, 6.006, 18.642], [5.008, -0.256, 18.3]]}, "run_times": ["melt and quench of 2 cells with the learned potential PET-MAD, 64 runs (180 atoms): 2,877 to 6,051 s each on 4 vCPUs (AMD EPYC, Intel Xeon).", "r²SCAN relaxation, 117 runs (180 atoms): 285 to 1,718 s each on 16 vCPUs (AMD EPYC, Intel Xeon).", "HSE06 single point, 3 runs (180 atoms): 545 to 676 s each on 16 vCPUs (AMD EPYC).", "r²SCAN relaxation, 4 runs (180 atoms): 902 to 1,943 s each on 16 vCPUs (AMD EPYC, Intel Xeon)."]}